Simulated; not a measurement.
{"formula": "Cs4PtTe", "space_group": "P4/mmm", "property": "electric field gradients and quadrupole couplings", "method": {"name": "r²SCAN", "program": "dft", "known_error": "In our tests on 74 crystals, 83 quadrupole couplings of various elements lay typically 10% from the measured ones, and within 25% four times in five, though small ones can be far off."}, "notes": ["The gradients are for atoms at rest. Vzz is the tensor's principal value of largest size. A coupling is the size of eQVzz/h, for the isotope's tabulated quadrupole moment Q (Stone, IAEA, INDC(NDS)-0833, 2021).", "Spin–orbit coupling is left out, which can move the gradients at and beside Pt and Te. In our tests it moved some heavy elements' by next to nothing, and Bi's in Bi₂Se₃ by over half.", "The remaining notes are on the crystal's structure and ground state.", "In an intermetallic compound, boride, carbide or silicide of a transition metal, the gap in r²SCAN can be too wide as well as too narrow.", "With spin–orbit coupling a gap in r²SCAN is usually too narrow, so it needn't be nearer the real one than the gap without."], "values": {"sites": {"Cs": {"Vzz_1e21_V_per_m2": -0.77, "asymmetry": 0.34, "Vzz_axis": "along c (towards a neighbouring Cs)", "isotope": "133Cs", "quadrupole_coupling_size_MHz": 0.064, "highest_NQR_line_MHz": 0.013}, "Pt": {"Vzz_1e21_V_per_m2": null}, "Te": {"Vzz_1e21_V_per_m2": 0.33, "asymmetry": 0.0}}}, "structure": {"cell": {"a": 6.01, "c": 8.647}, "sites": [["Cs", "4i", 0, 0.5, 0.2307], ["Pt", "1a", 0, 0, 0], ["Te", "1d", 0.5, 0.5, 0.5]], "relaxed_in": "r²SCAN", "starting_structure": "a calculated one from the Open Quantum Materials Database"}, "ground_state": {"method": "r²SCAN", "program": "dft", "energy_above_hull_meV_per_atom": 37, "magnetic_order": "none"}, "notes_on_the_results": {"notes": ["In 10²¹ V/m², Vzz comes out as −1.61 (asymmetry 0.00) at Pt. That isn't given as a value, since it's what is left of large parts that cancel, on which our codes have disagreed."]}, "run_times": {"this_property": ["r²SCAN single point with electric field gradients (6 atoms, 108 k-points): 12 s on 4 vCPUs (Intel Xeon)."]}}